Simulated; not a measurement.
{"formula": "Ba2Ru3O10", "space_group": "C2/m", "property": "magnetic ground state among collinear orders", "method": {"name": "r²SCAN", "program": "dft", "known_error": "On oxides and halides that come out as metals without a U in our tests, it told rightly whether a magnet has a net moment or is an antiferromagnet in 25 of 44, and gave moments to 32 of 38 that have no magnetic order. Its competing phases and elements may have used one too. Put on one zero, their energies agreed within 0.13 meV per atom in nine of ten, but about one magnetic run in fifty ended in another state."}, "notes": ["The moments are spins alone, and a site's is that within a sphere whose radius is about 0.4 of its atom's shortest bond. That holds only a third to three quarters of a 4d or 5d ion's spin.", "A label such as Ru1 counts that element's sites, in the structure's order.", "The polarisation is averaged over about 0.1 eV.", "Without a U, r²SCAN can turn an insulating oxide or halide with moments into a metal.", "r²SCAN can give a metal moments that are too large, or that the real one lacks, and can choose the wrong order."], "caution": "Some of these results are doubtful; see the notes after them.", "values": {"magnetic_order": "ferrimagnetic", "kind_of_order_is_decided_in_this_method": true, "net_moment_μB_per_formula_unit": 0.09, "magnetisation_T": 0.005, "site_moments_μB": {"Ru1": [1.04, -0.94], "Ru2": [1.12, -1.12], "Ru3": [0.73, -0.73], "O1": [0.18, -0.18, 0.0], "O4": [0.27, -0.27], "O5": [0.03, -0.03], "O6": [0.09, -0.09], "O7": [0.05, -0.05, 0.0], "O8": [0.13, -0.13]}, "spin_polarisation_at_fermi_level_percent": 4, "list_of_orders": [{"order": "the ground state's order (spins opposed in none of the Ru1–Ru1 pairs at 2.77 Å, all at 3.06 Å, all of the Ru3–Ru3 pairs at 3.18 Å, all of the Ru1–Ru2 pairs at 3.54 Å, all of the Ru1–Ru3 pairs at 3.71 Å, half of the Ru2–Ru2 pairs at 3.96 Å and all of the Ru2–Ru3 pairs at 4.00 Å)", "energy_meV_per_magnetic_atom": -59}, {"order": "spins opposed in none of the Ru1–Ru1 pairs at 2.77 Å, none at 3.06 Å, all of the Ru3–Ru3 pairs at 3.18 Å, all of the Ru1–Ru2 pairs at 3.54 Å, all of the Ru1–Ru3 pairs at 3.71 Å, all of the Ru2–Ru2 pairs at 3.96 Å and all of the Ru2–Ru3 pairs at 4.00 Å", "energy_meV_per_magnetic_atom": -47}, {"order": "spins opposed in all of the Ru1–Ru1 pairs at 2.77 Å, all at 3.06 Å, all of the Ru3–Ru3 pairs at 3.18 Å, half of the Ru1–Ru2 pairs at 3.54 Å, half of the Ru1–Ru3 pairs at 3.71 Å, all of the Ru2–Ru2 pairs at 3.96 Å and all of the Ru2–Ru3 pairs at 4.00 Å", "energy_meV_per_magnetic_atom": -40}, {"order": "spins opposed in none of the Ru1–Ru1 pairs at 2.77 Å, none at 3.06 Å, none of the Ru3–Ru3 pairs at 3.18 Å, all of the Ru1–Ru2 pairs at 3.54 Å, all of the Ru1–Ru3 pairs at 3.71 Å, none of the Ru2–Ru2 pairs at 3.96 Å and none of the Ru2–Ru3 pairs at 4.00 Å", "energy_meV_per_magnetic_atom": 0}]}, "structure": {"cell": {"a": 18.344, "b": 5.856, "c": 7.826, "beta": 112.14}, "sites": [["Ba", "4i", 0.1117, 0, 0.7279], ["Ba", "4i", 0.2133, 0, 0.2988], ["Ru", "4g", 0, 0.2603, 0], ["Ru", "4i", 0.3189, 0, 0.9822], ["Ru", "4i", 0.4184, 0, 0.5259], ["O", "4e", 0.25, 0.25, 0], ["O", "4h", 0, 0.2951, 0.5], ["O", "4i", 0.0198, 0, 0.1616], ["O", "4i", 0.269, 0, 0.7324], ["O", "4i", 0.3633, 0, 0.2625], ["O", "4i", 0.4747, 0, 0.8042], ["O", "8j", 0.1082, 0.2657, 0.0191], ["O", "8j", 0.1367, 0.2599, 0.4566]], "relaxed_in": "r²SCAN", "starting_structure": "a calculated one from the Alexandria database"}, "ground_state": {"method": "r²SCAN", "program": "dft", "energy_above_hull_meV_per_atom": 24}, "notes_on_the_results": {"notes": ["By their coarse meshes of k-points, the list's energies can be several meV off.", "Spins are parallel out to 2.81 Å, and opposed in all of the Ru1–Ru1 pairs at 3.05 Å and in all of the Ru3–Ru3 pairs at 3.17 Å. The pairs that O bridges at over 140° are Ru–O–Ru at 3.95 Å (173 to 180°), 3/4 opposed.", "This is the lowest state found from 45 collinear starts. The list's distances and energies, per Ru, are from rougher runs with fewer k-points, on the structure relaxed from parallel spins. With the two compared states relaxed and with the full k-points, this state lies 67 meV per Ru below the state that parallel spins led to. Some spins of a parallel start turned over by themselves, so there is no relaxed parallel state to compare with. The list leaves out further states, from −36 up.", "In its magnetic order, a distortion strains the crystal by up to 0.5% and shifts atoms by up to 0.08 Å, which is averaged out in the structure that is given. Before that averaging, half of Ru3 has 6 O at 1.77 to 2.03 Å and half has 6 O at 1.77 to 2.03 Å; Ru2 has 6 O at 1.82 to 2.04 Å.", "It isn't a half-metal: the majority spin has a gap of 0.21 eV, but the Fermi level lies 0.09 eV below it.", "The ground state leaves out spin–orbit coupling, which is strong on Ru, and can change or remove the moments, and with them the order and any gap."]}}